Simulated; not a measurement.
{"material": "amorphous Sm₀.₉Ga₀.₁O₁.₅ on GaN", "family": "amorphous insulators on GaN and silicon carbide", "design": {"channel": "GaN", "host": "Sm", "guest": "Ga", "share": 0.1, "nitrogen": 0}, "what": "band alignment of amorphous Sm₀.₉Ga₀.₁O₁.₅ on GaN(0001)", "method": "The line-up is the mean of 10 stacks in r²SCAN, and the insulator's edges are the median of 6 vibrating cells in dielectric-dependent PBE0. All were quenched with the learned potential PET-MAD. The channel's edges are HSE06's, with spin–orbit coupling. The code is our DFT code, but for the channel's lattice and spin–orbit shift and the permittivity, which are VASP's. The interfaces are abrupt, with no interlayer. A stack has a gap if r²SCAN gives it over 0.3 eV at its one k-point. The others are averaged in, and the barriers are unsound if they are the majority. The optical permittivity is from r²SCAN in VASP.", "check_against_measurements": {"summary": "Barriers for holes were compared with 18 photoemission values from three groups, mostly of simple oxides on GaN. A change of insulator within one group's values was 0.63 eV off, against 1.03 eV for predicting no change, but among the metal oxides alone it was hardly better than predicting no change. Barriers for electrons failed the same check (1.6 eV off, no better than no change), and oxynitrides, the interface's own dipole and the other properties are unchecked.", "properties": {"barrier for holes": {"bar": "missed, with an error in a change of 0.63 eV, where 0.5 was allowed and predicting no change gives 1.03", "least_change_taken_as_resolved": "0.65 eV"}}, "failed": {"barrier for electrons": "an error in a change of 1.63 eV, against a bar of 0.50 and 1.60 for predicting no change"}}, "known_limit": "Against 12 measured cases on GaN and SiC, ten of this method's conduction edges were within about 0.8 eV, as often high as low. MgO's was about 3 eV too low, and that of an oxide of Al and Ti 1.5 eV too high. So a change in the barrier for electrons between insulators was no better than predicting none. Where our DFT code holds a lanthanide's 4f shell in the core, it uses pslibrary's PAW files with an added f projector. That projector was set by agreement with VASP, so a repeat in VASP isn't wholly independent.", "caveats": ["The learned potential treated Sm as Y. DFT has Sm with its 4f shell in the core, so the edges leave out any 4f levels.", "By our own rule, a cell is partly crystallised if its cations' strongest Bragg peak is over half a perfect crystal's. Glassy ones have 0.15 to 0.4 of it, and some lie between.", "The hybrid's gaps of these glasses can miss those of real films by about 2 eV either way. Silica's is 9.9 eV against a measured 8.9 (Afanas'ev and Stesmans, 2000), and MgO's barriers on GaN are 2.3 eV for holes and 0.1 for electrons, against a measured 1.2 and 2.8 (Supardan and colleagues, 2019)."], "percent_of_stacks_with_a_gap": 100.0, "channel_gap_ev": 3.154, "values": {"electron_barrier_ev": 1.278, "hole_barrier_ev": 0.87, "insulator_gap_ev": 5.302, "density_g_cm3": 6.917, "optical_permittivity": 3.937}, "standard_errors_of_sampling": {"electron_barrier_ev": 0.11, "hole_barrier_ev": 0.103, "insulator_gap_ev": 0.058, "density_g_cm3": 0.015, "optical_permittivity": 0.015}, "partly_crystallised_but_counted_with_the_rest": {"stacks": "0 of 10", "cells_of_the_glass": "1 of 6"}, "definitions": "The barrier for holes is the channel's valence edge less the insulator's, and that for electrons is the insulator's conduction edge less the channel's. By our own rule, the glass's valence edge passes over one filled level for every 20 anions, which in oxides usually puts it 0.2 to 0.7 eV under the highest, and with nitrogen can put it further. Its conduction edge passes over up to as many empty levels that are spread over fewer than ten atoms.", "run_times": ["r²SCAN and HSE06 on the channel's crystal in our DFT code (4 atoms): 11 s on 16 vCPUs (Intel Xeon).", "melt, quench and vibrations of the glass with PET-MAD, 6 runs (100 atoms): 1,388 to 3,920 s each on 4 vCPUs (AMD EPYC).", "r²SCAN relaxation of the glass in our DFT code, 6 runs (100 atoms): 283 to 720 s each on 16 vCPUs (Intel Xeon).", "levels of the glass in our DFT code, once with HSE06 and twice with dielectric-dependent PBE0, 6 runs (100 atoms): 407 to 651 s each on 16 vCPUs (Intel Xeon).", "melt and quench of the insulator on the channel with PET-MAD, 10 runs (277 atoms): 1,050 to 1,613 s each on 16 vCPUs (AMD EPYC).", "r²SCAN relaxation of the stack in our DFT code, 10 runs (367 atoms): 584 to 917 s each on 16 vCPUs (Intel Xeon)."]}